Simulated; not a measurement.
{"formula": "ZnTa2O6", "space_group": "P4_2/mnm", "property": "the electronic and static permittivities, Born charges and optical vibrations at Γ", "method": {"name": "the dielectric response, starting from the crystal as relaxed in HSE06", "program": "our DFT code", "run_in": "HSE06", "by_quantity": ["birefringence: HSE06, of the electrons alone, at long wavelengths; in size", "refractive index: HSE06, of the electrons alone, at long wavelengths"], "in_general": "Perturbation theory gives the electronic permittivity and, except in most magnets, the Born charges. Where it can't take the ground state's functional, another stands in. Harmonic vibrations give the ions' part. Against measurements, r²SCAN's electronic permittivity was typically 5% off (HSE06's 2%), at worst 31% high or 66% low, and the top frequency 3%. Across 120 crystals, r²SCAN's static permittivity was typically 4% off below 20, and 21% above. Our DFT code gives the electrons' response and force constants. A repeat uses VASP. Our own scripts take slopes where runs give only forces or Berry phases, impose symmetry and sum rules, find the modes, and apply Gonze and Lee's formulas.", "caveats": ["Our DFT code calculated the response to a field and the vibrations at Γ by perturbation theory in HSE06, for the relaxed crystal. The force constants come from a coarser k-mesh than usual, and are corrected by the change that r²SCAN shows between the two. The field's k-mesh was a little too coarse. So the response is corrected by two thirds of the change that r²SCAN shows from that mesh to a converged one, since HSE06's electronic permittivity changed by about that share in our tests.", "Those differ slightly, which adds to the error of any difference between the runs, and can by itself fail a check.", "This is the trirutile form. The usual form is orthorhombic, so a measurement may be of that."]}, "structure": {"cell": {"a": 4.744, "c": 9.191}, "sites": [["Zn", "2a", 0, 0, 0], ["Ta", "4e", 0, 0, 0.3319], ["O", "4f", 0.3127, 0.3127, 0], ["O", "8j", 0.2952, 0.2952, 0.322]], "relaxed_in": "HSE06", "starting_structure": "a calculated one from the Materials Cloud three-dimensional crystals database, as copied in the data set Massive Atomic Diversity"}, "values": {"electronic_permittivity": 4.66, "static_permittivity": 38.7, "refractive_index": 2.159, "birefringence": 0.076, "lowest_optical_vibration_at_Γ_in_cm⁻¹": 31, "highest_vibration_at_Γ_without_the_longitudinal_shift_in_cm⁻¹": 904, "highest_vibration_at_Γ_with_the_longitudinal_shift_in_cm⁻¹": 904}, "notes_on_the_results": {"notes": ["Our DFT code calculated the response to a field and the vibrations at Γ by perturbation theory in HSE06, for the relaxed crystal. The force constants come from a coarser k-mesh than usual, and are corrected by the change that r²SCAN shows between the two. The field's k-mesh was a little too coarse. So the response is corrected by two thirds of the change that r²SCAN shows from that mesh to a converged one, since HSE06's electronic permittivity changed by about that share in our tests. Uncorrected, its mean is 4.64.", "Electronic permittivity ε∞, with the ions held: 4.55 in the plane of a and b and 4.88 along c, with a mean of 4.66. Well below the gap and above the vibrations, the mean gives a refractive index of 2.159, and the birefringence is 0.076, with the higher index for a field along c.", "Born charges in e, as means over directions: Zn +2.65 (principal values +2.29, +2.80 and +2.86), Ta +7.18 (principal values +6.15, +7.66 and +7.73), O1 −2.66 (principal values −3.98, −2.77 and −1.24), O2 −2.92 (principal values −5.31, −2.10 and −1.34).", "Static permittivity, with the ions free and the cell held: 40.1 in the plane of a and b and 36.0 along c, with a mean of 38.7. Of the 34.0 that the ions add to the mean, 15.0 comes from the vibration at 206 cm⁻¹ (kinetic energy 74% O and 23% Ta), 7.70 from that at 269 cm⁻¹ (69% O and 27% Ta) and 4.54 from that at 150 cm⁻¹ (82% Zn and 11% O). The lowest vibration that adds 0.1 or more is at 92 cm⁻¹ (79% Zn and 19% Ta), and adds 1.02. The polar vibrations' mean frequency, weighted by what each adds and taken over inverse squares, is 198 cm⁻¹.", "Optical vibrations at Γ, without the longitudinal shift, run from 31 to 904 cm⁻¹, and number 51. The lowest one's kinetic energy is 99% Ta, and the highest one's 99% O. With the field that a long polar wave brings, the polar vibrations reach 894 cm⁻¹ at most, so the highest frequency is still the 904 of one that isn't polar."]}, "run_times": {"this_calculation": ["Our DFT code, HSE06 DFPT Γ-point phonons with their ground state (18 atoms, 18 k-points): 2.9 min on 16 vCPUs (Intel Xeon).", "Our DFT code, r²SCAN DFPT Γ-point phonons with their ground state, 2 runs (18 atoms): 9 s (18 k-points) and 19 s (75 k-points) on 16 vCPUs (AMD EPYC).", "Our DFT code, HSE06 single point (18 atoms, 18 k-points): 15 s on 16 vCPUs (Intel Xeon).", "Our DFT code, HSE06 DFPT permittivity and Born charges with their ground state (18 atoms, 18 k-points): 1.9 min on 16 vCPUs (AMD EPYC).", "Our DFT code, r²SCAN DFPT permittivity and Born charges with their ground state (18 atoms, 18 k-points): 65 s on 4 vCPUs (Intel Xeon).", "Our DFT code, r²SCAN DFPT permittivity and Born charges with their ground state (18 atoms, 75 k-points, 75-point k-mesh for the density and further k-points of its own for the field's response): 9 s on 16 vCPUs (AMD EPYC).", "Together these used 96 vCPU-minutes."]}}